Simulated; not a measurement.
{"formula": "Rb3Nb3O6(BO3)2", "space_group": "P31m", "property": "relaxed structure and formation energy", "method": {"name": "r²SCAN", "program": "dft", "known_error": "On oxides and halides in our tests, it missed measured formation enthalpies by 0.07 eV per atom and volumes by 1% on average. Its competing phases and elements may have used any of our builds. Put on one zero, their energies agreed within 0.13 meV per atom in nine of ten, but about one magnetic run in fifty ended in another state."}, "notes": ["A learned potential took the relaxation's first steps, and DFT finished it. No distortion of lower symmetry was looked for, except any that an order of spins or orbitals brings, so the crystal may be unstable against one.", "The hull is built from a list of measured and predicted phases of these elements, in the same method. Most of those were relaxed by a learned potential and then loosely by DFT, which in a few left the potential's cell as it was.", "In our tests the cohesive energies of 22 transition metals missed by 0.4 eV per atom on average, and a compound carries its elements' errors in proportion.", "A label such as O1 counts that element's sites, in the structure's order.", "The formation energy is relative to bcc Rb, bcc Nb, α-rhombohedral B and O₂ molecules.", "Our list of phases has no other structure of this formula, so none was compared.", "In a wide-gap oxide of Ti, V, Nb, Ta, Mo or W, the gap in r²SCAN is typically 0 to 15% below the measured edge of absorption, by our tests."], "structure": {"cell": {"a": 8.85, "c": 4.02}, "sites": [["Rb", "3c", 0.404, 0, 0], ["Nb", "3c", 0.7549, 0, 0.4731], ["B", "2b", "1/3", "2/3", 0.5148], ["O", "3c", 0.1752, 0, 0.5109], ["O", "3c", 0.7404, 0, 0.0186], ["O", "6d", 0.1916, 0.6907, 0.5153]], "relaxed_in": "r²SCAN", "before_relaxation": {"source": "a guess, made by putting other elements into another crystal's structure, and relaxing or resizing it with learned potentials", "space_group": "P31m", "cell": {"a": 8.836, "c": 4.046}, "sites": [["Rb", "3c", 0.404, 0, 0], ["Nb", "3c", 0.7551, 0, 0.4695], ["B", "2b", "1/3", "2/3", 0.5149], ["O", "3c", 0.1773, 0, 0.5124], ["O", "3c", 0.742, 0, 0.019], ["O", "6d", 0.1906, 0.6893, 0.5158]]}}, "values": {"formation_energy_eV_per_atom": -2.734, "energy_above_hull_meV_per_atom": 0, "cohesive_energy_eV_per_atom": 6.13, "band_gap_eV": 3.06, "gap_is_direct": false, "least_direct_gap_eV": 3.07, "density_g_per_cm3": 4.56, "volume_Å3_per_atom": 13.63, "magnetic_order": "none", "dimensions_of_bonding": 3, "is_polar": true, "nearest_neighbours_Å": {"B–O": 1.37, "Nb–O": 1.83, "Rb–O": 2.82}, "neighbours": {"Rb": "13 O at 2.82 to 3.19 Å", "Nb": "6 O at 1.83 to 2.20 Å [NbO₆ octahedron, uneven bonds, angles 83 to 97°]", "B": "3 O at 1.37 Å", "O1": "2 Nb at 1.94 Å (151° apart) and 2 Rb at 2.82 and 2.88 Å", "O2": "2 Nb at 1.83 and 2.20 Å (173° apart) and 3 Rb (1 at 2.98 and 2 at 3.14 Å)", "O3": "1 B at 1.37 Å, 1 Nb at 2.05 Å (B–O–Nb 172°) and 4 Rb at 2.97 to 3.19 Å"}, "shortest_distances_of_other_pairs_Å": {"Rb–B": 3.32, "Rb–Nb": 3.64, "Nb–Nb": 3.76}, "lowest_mixture_of_other_formulas": [{"formula": "RbNbO3", "space_group": "P-1", "share_of_atoms": 0.5, "formation_energy_eV_per_atom": -2.728, "structure_is_from": "the Materials Project"}, {"formula": "RbNbB2O6", "space_group": "Pc", "share_of_atoms": 0.5, "formation_energy_eV_per_atom": -2.705}], "energy_above_that_mixture_meV_per_atom": -18}, "notes_on_the_results": {"notes": ["Through its 6 O, Nb shares corners with 4 Nb (Nb–O–Nb 151 to 173°) and 2 B. Through its 3 O, B shares corners with 3 Nb. That count leaves out Rb.", "The relaxed crystal is itself among the listed phases, one built by analogy with a form of Rb₃Ta₃B₂O₁₂.", "No moments survive from a start with parallel spins.", "The band gap is indirect, from A to Γ. The least direct gap lies at Γ."]}, "run_times": {"relaxation_and_ground_state": ["The learned potential PET-MAD, first guess at the structure, which DFT may not use (20 atoms): 17 s on 4 vCPUs (AMD EPYC).", "r²SCAN single point, 2 runs (20 atoms): 43 s (54 k-points, spin-polarised) and 54 s (225 k-points) on 4 vCPUs (Intel Xeon).", "r²SCAN relaxation (20 atoms, 54 k-points, 7 steps): 22 s on 16 vCPUs (Intel Xeon).", "r²SCAN single point with band energies (20 atoms, 54 k-points, bands at 53 k-points): 17 s on 16 vCPUs (Intel Xeon).", "r²SCAN single point with band energies (20 atoms, 54 k-points, bands at 24 k-points): 40 s on 4 vCPUs (Intel Xeon).", "Together these used 21 vCPU-minutes."]}}